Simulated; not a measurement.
{"formula": "Ca2Ni3IrSn4", "space_group": "P-4m2", "property": "Bader charges", "method": {"name": "r²SCAN, with Bader's analysis of the density", "program": "our DFT code", "known_error": "In our tests on over 100 crystals, our DFT code's and VASP's mean charges of an element differed by 0.01 e in the median, and by about 0.3 e at most, in perchlorates, where our DFT code's match a calculation with all the electrons."}, "notes": ["Sites are numbered by element in the order of the structure's list, and are given only where an element's atoms differ by 0.05 e or more.", "A Bader charge is not an oxidation state: in a salt it's usually smaller, and in an alloy it also counts how the atoms share the space.", "Our own script averages the atoms' charges, and gives any maximum of the density on a bond between two like atoms of a non-metal or metalloid to those atoms.", "Electrons between the atoms, as in an electride, count as an atom's unless the density has a maximum there.", "The values leave out spin–orbit coupling."], "caution": "The crystal's structure or ground state is in some doubt; see the notes after the results.", "structure": {"cell": {"a": 4.34, "c": 10.625}, "sites": [["Ca", "2g", 0, 0.5, 0.2465], ["Ni", "1a", 0, 0, 0], ["Ni", "2g", 0, 0.5, 0.6296], ["Ir", "1b", 0.5, 0.5, 0], ["Sn", "1c", 0.5, 0.5, 0.5], ["Sn", "1d", 0, 0, 0.5], ["Sn", "2g", 0, 0.5, 0.8651]], "relaxed_in": "r²SCAN", "starting_structure": "a calculated one from the Alexandria database"}, "values": {"mean_charges_e": {"Ca": 1.42, "Ni": -0.56, "Ir": -1.23, "Sn": 0.02}, "charges_of_unlike_sites_e": {"Ni1": -0.25, "Ni2": -0.71, "Sn1": -0.03, "Sn2": -0.02, "Sn3": 0.06}, "mean_basin_volumes_Å3": {"Ca": 14.2, "Ni": 17.6, "Ir": 25.6, "Sn": 23.3}}, "ground_state": {"method": "r²SCAN", "program": "our DFT code", "energy_above_hull_meV_per_atom": 47, "magnetic_order": "antiferromagnetic", "kind_of_order_is_decided_in_this_method": false}, "notes_on_the_results": {"notes": ["The remaining notes are on the crystal's structure and ground state.", "The magnetic order is undecided, since the lowest states are too close to rank with confidence. DFT often gives a metal weak moments that the real one lacks, so this one's may not be real."]}, "run_times": {"this_property": ["Our DFT code, r²SCAN single point with Bader charges (20 atoms, 243 k-points, spin-polarised): 94 s on 16 vCPUs (AMD EPYC)."]}}